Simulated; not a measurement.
{"step": "Al(C2H5)2* + TaCl5* → Al(C2H5)2Cl* + TaCl4*", "face": "Al₃Ta(110)", "about": "Part of a network of reactions for the thermal atomic layer deposition of Al3Ta on itself. The slab was cut from the crystal at rev-vdW-DF2's lattice (a = 3.846, c = 8.550 Å), and is 8.1 Å thick, with its lowest 57% of atoms held and Al outermost. In rev-vdW-DF2 it had the lowest surface energy of 23 endings of 9 low-index faces that aren't polar, each in its smallest cell, at chemical potentials midway between those of the film's equilibria with its two neighbouring solids. In rev-vdW-DF2's tests of this slab with Cl, CO and an adatom, a finer k-mesh than the energies' moved an energy of adsorption by up to 0.01 eV (0.7%), a wider cell (where the site was the same) by 0.01 eV (0.6%), and more held layers by 0.04 eV (2.3%), where the percentages are of those energies' mean size.", "method": "Plane-wave PAW DFT in our DFT code. rev-vdW-DF2 made the structures and vibrations, from starts that learned potentials proposed, and r²SCAN+rVV10, optB88-vdW and RPBE are single points on those structures. optB88-vdW is close kin to rev-vdW-DF2, so their agreement shows little, and RPBE has no dispersion, so it binds large fragments too weakly. A star marks what is adsorbed. Each fragment is alone in its cell on a clean face, where a film that grows is crowded and rough. Energies are electronic, with no zero-point energy unless they say so. The slab is Al88Ta24, with its lowest 64 atoms held, in a cell of 1.86 nm² by 27.5 Å, with a dipole correction. Its k-mesh is 2×2 shifted for structures and 3×3 shifted for energies, which are extrapolated from a Gaussian smearing of 0.2 eV. Each energy had a search for lower electronic states. rev-vdW-DF2's also tested for a magnet, and the other methods have spin only where it found one. Wavenumbers are with the slab held still, so by the reduced mass the stretch of a bond to one of its atoms is too low, by up to about half where that atom is much the lighter. Reactants and products are each at their lowest found, and apart, from runs that aren't among those timed here. For a metal complex that any cycle doses, a whole silane, H2, O2, O3 and N2O, that is only among the forms in which it lands from the gas. Atoms count as bonded within 1.22 times the sum of their covalent radii plus 0.1 Å, and hollows of different stacking aren't told apart.", "search": "The learned potential PET-MAD began 18 scans and 40 guesses with the bonds half made, and refined the lowest, which it also tried at 24 other places. Another learned potential climbed from 32 copies of the lowest tops. DFT tried 4 of the lowest paths, and a lower one may exist. Moves between sites and conformers are taken to be faster than the step. One calculator jumped between all these structures, which is the likely cause of any warning on its trajectory's energy.", "known_errors": ["Against 15 barriers of small molecules on Ru, Rh, Ir and NiAl, derived from measurements (three are those of functionals that match molecular beams, one of them RPBE), the mean absolute error was 0.41 eV (46% of the mean size) in rev-vdW-DF2, 0.50 (55%) in r²SCAN+rVV10, 0.35 (39%) in optB88-vdW and 0.16 (18%) in RPBE. On average rev-vdW-DF2 put the 7 from the gas 0.56 eV (77%) too low, the 5 splittings on the surface 0.29 eV (31%) too low and the 3 recombinations 0.28 eV (22%) too high. In rev-vdW-DF2, 29 differences between them of over 0.2 eV (0.87 on average) were 58% off, and 86% had the right sign. So rev-vdW-DF2 missed our pass mark (0.2 eV and 25%, with differences under 50% off and 85% right in sign). RPBE met it. Trends between faces are barely tested. No measured case had a halogen, a precursor or a large ligand, or was on Mo or a silicide.", "In all 26 whole reactions that were checked against tabulated enthalpies (of metal halides, carbonyls and RuO₄), all four methods put the way from the gaseous precursor to the film too far uphill, by a mean 1.6 to 1.9 eV a molecule (47% to 57% of the mean size). Their spread doesn't show this error, and how it's shared among the steps is unknown.", "A random 162 steps were searched again on PET-MAD alone, about three times as hard and from another seed. In rev-vdW-DF2 its top was over 0.1 eV lower (about 14% of a typical barrier) in 24, and that much higher in 11. Only 10 of the lower ones were converged saddles that lead to the products, and those were at most 0.5 eV lower.", "As a test of the program alone, VASP made r²SCAN+rVV10 single points on the same structures for 1099 steps of smaller fragments without spin. Its barriers differed from our DFT code's by a mean 0.004 eV (0.6% of their mean size), and by at most 0.03."], "outcome": "The top is a saddle that was converged on DFT's forces, with a negative curvature along its mode. DFT relaxations from its two sides gave the structures before and after it. Those could stop at 0.05 eV/Å, so either may be a shelf and no true minimum.", "top_above_the_reactants_eV": {"rev-vdW-DF2": -0.01, "r²SCAN+rVV10": 0.07, "optB88-vdW": 0.0, "RPBE": 0.37, "range": "0.38 eV, 338% of their mean size (0.08 eV without RPBE)"}, "reaction_energy_eV": {"rev-vdW-DF2": -1.43, "r²SCAN+rVV10": -1.44, "optB88-vdW": -1.39, "RPBE": -1.19, "range": "0.25 eV, 18% of their mean size (0.05 eV without RPBE)", "signs": "agree"}, "rates": {"about": "By transition-state theory, at kT/h over the highest in free energy of the top and the two sides, with no tunnelling, diffusion or count of equivalent paths. Where two fragments meet, a constant is per site, and is to be multiplied by both coverages. The adsorbate's atoms vibrate harmonically on a rigid slab, with imaginary modes and those under 50 cm⁻¹ raised to that, which understates the entropy of what is loosely bound.", "°C": [200, 300, 400], "forward": {"rev-vdW-DF2_zero_point_change_to_the_top_eV": 0.01, "rev-vdW-DF2_prefactor_over_the_top_at_300_°C_per_s": "1.6e+11", "log10_rate_constant_per_s": {"rev-vdW-DF2": [11.2, 11.2, 11.2], "r²SCAN+rVV10": [10.4, 10.5, 10.6], "optB88-vdW": [11.1, 11.1, 11.1], "RPBE": [7.2, 7.9, 8.4], "range": [4.0, 3.3, 2.8], "range_without_RPBE": [0.8, 0.7, 0.6]}}, "backward": {"rev-vdW-DF2_zero_point_change_to_the_top_eV": 0.0, "rev-vdW-DF2_prefactor_over_the_top_at_300_°C_per_s": "1.0e+12", "log10_rate_constant_per_s": {"rev-vdW-DF2": [-3.1, -0.5, 1.4], "r²SCAN+rVV10": [-4.1, -1.3, 0.7], "optB88-vdW": [-2.9, -0.3, 1.5], "RPBE": [-4.7, -1.8, 0.3], "range": [1.8, 1.5, 1.2], "range_without_RPBE": [1.2, 1.0, 0.8]}}}, "in_rev-vdW-DF2": {"apart": {"Al(C2H5)2*": "Al to 4 Al and 1 Ta", "TaCl5*": "Ta to 4 Al and 1 Ta; Cl to 1 Al (×4)", "Al(C2H5)2Cl*": "Al to 3 Al and 1 Ta; C to 1 Al; Cl to 1 Al", "TaCl4*": "Ta to 4 Al and 1 Ta; Cl to 1 Al (×4)"}, "along_the_path": {"before": {"eV_against_the_top_on_the_structures_mesh": -0.06, "parting_Ta16–Cl18_Å": 2.67, "forming_Al1–Cl18_Å": 3.52, "bonded": "Al to 3 Al and 1 Ta; C to 1 Al; Ta to 4 Al and 1 Ta; Cl to 1 Al (×4)"}, "top": {"eV_against_the_top_on_the_structures_mesh": 0.0, "parting_Ta16–Cl18_Å": 3.17, "forming_Al1–Cl18_Å": 3.32, "bonded": "Al to 3 Al and 1 Ta; C to 1 Al; Ta to 4 Al and 1 Ta; Cl to 1 Al (×3); Cl to 2 Al"}, "after": {"eV_against_the_top_on_the_structures_mesh": -1.31, "parting_Ta16–Cl18_Å": 5.58, "forming_Al1–Cl18_Å": 2.34, "bonded": "Al to 3 Al and 1 Ta; C to 1 Al; Ta to 4 Al and 1 Ta; Cl to 1 Al (×5)"}}, "at_the_top": {"bonds_to_the_slab_Å": {"Al1–Al(s)": [2.64, 2.8, 3.12], "Al1–Ta(s)": [2.7], "C2–Al(s)": [2.18], "Ta16–Al(s)": [2.83, 3.04, 3.08, 3.17], "Ta16–Ta(s)": [2.89], "Cl17–Al(s)": [2.31], "Cl18–Al(s)": [2.31, 2.8], "Cl19–Al(s)": [2.26], "Cl21–Al(s)": [2.37]}, "own_bonds_Å": {"Al1–C2": 2.25, "C2–C5": 1.54, "Al1–C9": 1.98, "C9–C12": 1.53, "Ta16–Cl17": 2.51, "Ta16–Cl19": 2.62, "Ta16–Cl20": 2.4, "Ta16–Cl21": 2.52}, "bader_charge_e": -2.51, "bader_charges_e": {"Al1": 1.29, "C2": -0.85, "C5": 0.01, "C9": -0.67, "C12": 0.04, "Ta16": 1.31, "Cl17": -0.74, "Cl18": -0.81, "Cl19": -0.77, "Cl20": -0.56, "Cl21": -0.73}, "work_function_eV": {"clean": 4.01, "with_it": 4.52}, "d_band_centre_of_the_bonded_atoms_when_clean_eV": 0.47, "largest_move_of_a_slab_atom_Å": 0.19, "wavenumbers_cm-1": "65i 31 47 61 65 69 84 92 101 106 113 118 120 133 144 148 149 175 185 200 201 205 218 240 242 247 262 272 273 297 325 375 519 562 605 865 903 924 940 954 992 1153 1170 1195 1212 1364 1370 1378 1387 1419 1439 1449 1455 2873 2888 2904 2931 2935 2939 2947 2984 2985 3004", "structure_Å": "Al1 0.00 0.00 1.46; C2 0.20 -2.07 2.33; H3 0.01 -3.16 2.30; H4 -0.59 -1.72 3.02; C5 1.61 -1.85 2.93; H6 1.69 -2.26 3.95; H7 2.38 -2.32 2.30; H8 1.88 -0.78 3.01; C9 -0.74 0.91 3.06; H10 -0.78 1.99 2.81; H11 -1.80 0.58 3.10; C12 -0.09 0.73 4.44; H13 -0.07 -0.32 4.76; H14 -0.64 1.30 5.21; H15 0.94 1.11 4.45; Ta16 0.84 5.06 1.69; Cl17 3.20 5.66 2.31; Cl18 2.33 2.29 2.05; Cl19 -1.70 4.93 2.30; Cl20 0.83 4.33 3.97; Cl21 0.34 7.43 2.38; Ta(s) 0.21 0.29 -1.22; Al(s) -0.05 -2.31 0.18; Al(s) 0.39 2.77 0.09; Al(s) -2.26 -0.58 -0.08; Ta(s) 0.74 5.30 -1.19; Al(s) 0.93 7.81 0.12; Al(s) 3.16 6.16 0.06; Al(s) -1.72 4.48 0.09; Al(s) 2.69 1.12 0.08"}}, "notes": ["Whatever has over nine atoms other than H is in a wider cell than the rest. Each energy is taken against its own cell's clean slab."], "doubts": ["Some of these results are doubtful; see the notes after them."], "notes_on_the_results": {"doubts": ["TaCl4* had the program's warning on its electronic state: unconfirmed state."]}, "run_times": ["a search for a fragment's poses with the learned potential PET-MAD (127 atoms): 2,308 s on 16 vCPUs (Intel Xeon).", "a search for a step's saddles with the learned potential PET-MAD (133 atoms): 2,654 s on 16 vCPUs (AMD EPYC).", "rev-vdW-DF2 search for a saddle and its ends in our DFT code, with the learned potential PET-MAD choosing the steps, 2 runs (133 atoms): 2,068 to 3,012 s each on 16 vCPUs (Intel Xeon).", "rev-vdW-DF2 relaxation of a slab in our DFT code (112 atoms): 74 s on 16 vCPUs (AMD EPYC).", "rev-vdW-DF2 single point on a slab in our DFT code, with a search for lower electronic states, 2 runs (112 atoms): 42 to 577 s each on 16 vCPUs (AMD EPYC).", "r²SCAN+rVV10 single point on a slab in our DFT code, with a search for lower electronic states, 2 runs (112 to 133 atoms): 257 to 290 s each on 16 vCPUs (AMD EPYC).", "optB88-vdW single point on a slab in our DFT code, with a search for lower electronic states, 2 runs (112 to 133 atoms): 103 to 110 s each on 16 vCPUs (AMD EPYC).", "RPBE single point on a slab in our DFT code, with a search for lower electronic states, 2 runs (112 to 133 atoms): 89 to 98 s each on 16 vCPUs (AMD EPYC, Intel Xeon).", "searches for saddles and their ends with a learned potential, and not DFT (133 atoms): 36 s on one shared H100.", "a run of our DFT code that needed more memory (133 atoms): 279 s on 16 vCPUs (AMD EPYC).", "rev-vdW-DF2 single point on a slab in our DFT code, with a search for lower electronic states (133 atoms): 391 s on 32 vCPUs (Intel Xeon).", "rev-vdW-DF2 force constants of an adsorbate by finite differences in our DFT code, 4 runs (133 atoms): 900 to 1,822 s each on 16 vCPUs (AMD EPYC)."]}